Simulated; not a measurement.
{"formula": "MgZn2Cl6", "space_group": "Ibam", "property": "spin–orbit splittings at the band edges", "method": {"name": "r²SCAN with spin–orbit coupling", "program": "dft", "known_error": "In our tests on 11 semiconductors with no atom heavier than tellurium, r²SCAN's split-off energies were typically 5% under the measured ones (in Carrier and Wei, arXiv:cond-mat/0403409), while its gaps are usually too narrow, and its spin splittings have had only one test against measurement (Sakano et al., arXiv:1205.3005)."}, "notes": ["The bands, and so the gap, were made self-consistent with spin–orbit coupling, with no atom moved.", "The crystal has an inversion, which with time reversal keeps every level twofold, so no band's spins are split.", "Coordinates of k are in the reciprocal axes of the conventional cell.", "The remaining notes are on the crystal's structure and ground state.", "The gap of a halide in r²SCAN+rVV10 is typically 25 to 35% too narrow, by our tests."], "caution": "The crystal's structure or ground state is in some doubt; see the notes after the results.", "structure": {"cell": {"a": 6.06, "b": 12.889, "c": 12.235}, "sites": [["Mg", "4a", 0, 0, 0.25], ["Zn", "8j", 0.1174, 0.1752, 0], ["Cl", "8j", 0.2445, 0.3422, 0], ["Cl", "16k", 0.2453, 0.3977, 0.3465]], "relaxed_in": "r²SCAN+rVV10", "starting_structure": "a calculated one from the Alexandria database"}, "values": {"r²SCAN_gap_without_the_coupling_eV": 5.16, "r²SCAN_gap_with_the_coupling_eV": 5.15, "valence_top_at": "zone-boundary point k = (0, 1, 0)", "conduction_bottom_at": "Γ", "valence_spin_splitting_meV": 0, "valence_spin_splitting_coefficient_α_eV_Å": 0, "conduction_spin_splitting_meV": 0, "conduction_spin_splitting_coefficient_α_eV_Å": 0}, "ground_state": {"method": "r²SCAN+rVV10", "program": "dft", "energy_above_hull_meV_per_atom": 57, "magnetic_order": "none"}, "notes_on_the_results": {"notes": ["Without the coupling, neither edge is a threefold level that lies clear of the other bands, so no split-off energy is given.", "The remaining notes are on the crystal's structure and ground state.", "The crystal's relaxation moved far from the starting structure.", "The crystal's relaxation began in space group C2/c with 18 atoms in the primitive cell, and ended within 0.03 Å of the higher symmetry of space group Ibam."]}, "run_times": {"this_property": ["r²SCAN single point (18 atoms, 24 k-points): 25 s on 4 vCPUs (Intel Xeon).", "r²SCAN single point (18 atoms, 81 k-points): 11 s on 16 vCPUs (Intel Xeon).", "r²SCAN single point with band energies, 2 runs (18 atoms, 24 k-points): 10 s (bands at 20 k-points) and 23 s (bands at 70 k-points) on 16 vCPUs (Intel Xeon).", "r²SCAN single point with band energies (18 atoms, 24 k-points, bands at 17 k-points): 29 s on 4 vCPUs (Intel Xeon).", "r²SCAN+SOC single point with band energies (18 atoms, 24 k-points, with a search for the band edges over many further k-points): 35 s on 16 vCPUs (Intel Xeon).", "Together these used 25 vCPU-minutes."]}}